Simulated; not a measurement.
{"formula": "NbW2Se4S2", "space_group": "R3m", "property": "Bader charges", "method": {"name": "r²SCAN+rVV10, with Bader's analysis of the density", "program": "our DFT code", "known_error": "In our tests on over 100 crystals, our DFT code's and VASP's mean charges of an element differed by 0.01 e in the median, and by about 0.3 e at most, in perchlorates, where our DFT code's match a calculation with all the electrons."}, "notes": ["A Bader charge is not an oxidation state: in a salt it's usually smaller, and in an alloy it also counts how the atoms share the space.", "Our own script averages the atoms' charges, and gives any maximum of the density on a bond between two like atoms of a non-metal or metalloid to those atoms.", "Electrons between the atoms, as in an electride, count as an atom's unless the density has a maximum there.", "The values leave out spin–orbit coupling."], "caution": "The crystal's structure or ground state is in some doubt; see the notes after the results.", "structure": {"cell": {"a": 3.316, "c": 57.546}, "sites": [["Nb", "3a", 0, 0, 0], ["W", "3a", 0, 0, 0.2232], ["W", "3a", 0, 0, 0.7766], ["Se", "3a", 0, 0, 0.0811], ["Se", "3a", 0, 0, 0.1387], ["Se", "3a", 0, 0, 0.8611], ["Se", "3a", 0, 0, 0.9187], ["S", "3a", 0, 0, 0.3061], ["S", "3a", 0, 0, 0.3606]], "relaxed_in": "r²SCAN+rVV10", "starting_structure": "a calculated one from the Alexandria database"}, "values": {"mean_charges_e": {"Nb": 1.71, "W": 1.18, "Se": -0.57, "S": -0.89}, "mean_basin_volumes_Å3": {"Nb": 12.5, "W": 14.3, "Se": 23.8, "S": 23.2}}, "ground_state": {"method": "r²SCAN+rVV10", "program": "our DFT code", "energy_above_hull_meV_per_atom": 28, "magnetic_order": "antiferromagnetic", "kind_of_order_is_decided_in_this_method": false}, "notes_on_the_results": {"notes": ["The remaining notes are on the crystal's structure and ground state.", "The crystal's relaxation began in space group P3m1 with 9 atoms in the primitive cell, and didn't keep that symmetry.", "The magnetic order is undecided, since the lowest states are too close to rank with confidence. DFT often gives a metal weak moments that the real one lacks, so this one's may not be real."]}, "run_times": {"this_property": ["Our DFT code, r²SCAN+rVV10 single point with Bader charges, 2 runs (18 atoms, 288 k-points, spin-polarised): 2.2 to 5.2 min each on 16 vCPUs (AMD EPYC)."]}}